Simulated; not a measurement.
{"formula": "Sc4ZrCo5", "space_group": "P4/mmm", "property": "optical response and colour of a metal", "method": {"name": "r²SCAN", "program": "dft", "known_error": "In our tests on 21 metals, its reflectance near 633 nm missed the measured one by 4 percentage points in the median, but by 19 to 28 in copper, TiN and AuAl₂, and in an earlier test by 38 in VN."}, "notes": ["The spectrum is that of independent particles, without local fields or spin–orbit coupling. The free electrons' damping isn't calculated, but taken as 0.1 eV. The transitions between bands are smeared by 0.1 eV, and their lifetimes, which would smooth peaks and dips, are left out.", "A reflectance is a flat surface's at normal incidence, and the colour is that of its mirror reflection in daylight. They and ε are means over polarisations. The film is free-standing and has that mean ε, and the sunlight is AM1.5G. The sphere is far smaller than the wavelength, and a value for a range is a mean over photon energy.", "These are the figures of the magnetic order that is given, and can change much with that order. The plasma energy and colour can be far off if the moments are false.", "The lowest plasmon is taken as the first energy at which ε₁ rises through zero with an ε₂ under 2, or under 5 if that zero is sharp. The strongest peak of energy loss can lie far higher. Over 8 eV ε₁ often grazes zero, so the plasmon can be many eV wide, and another zero could have counted. Its energy hasn't been tested against measurement.", "The remaining notes are on the crystal's structure and ground state.", "r²SCAN puts the magnetic metals Cr, Fe and Co too low in energy beside many of their compounds, so one that has been made can seem unstable, most of all where that element is among its competing phases.", "r²SCAN can give a metal moments that are too large, or that the real one lacks, and can choose the wrong order."], "structure": {"cell": {"a": 3.157, "c": 15.773}, "sites": [["Sc", "2g", 0, 0, 0.2032], ["Sc", "2g", 0, 0, 0.401], ["Zr", "1a", 0, 0, 0], ["Co", "1d", 0.5, 0.5, 0.5], ["Co", "2h", 0.5, 0.5, 0.0976], ["Co", "2h", 0.5, 0.5, 0.3002]], "relaxed_in": "r²SCAN", "starting_structure": "a calculated one from the Alexandria database"}, "values": {"unscreened_plasma_energy_of_free_electrons_eV": 4.26, "least_unscreened_plasma_energy_over_polarisations_eV": 4.12, "polarisation_of_plasmon_and_onset": "none, as they are those of the mean ε", "lowest_plasmon_eV": 13.81, "interband_onset_eV": null, "reflectance_percent": {"450 nm": 51, "550 nm": 47, "633 nm": 44, "650 nm": 44}, "permittivity_at_633_nm": {"ε1": 9.5, "ε2": 15}, "interband_ε2": {"0.5 eV": 25, "0.75 eV": 19, "1 eV": 16, "1.25 eV": 14, "1.5 eV": 14, "2 eV": 15, "3 eV": 18, "5 eV": 10}, "colour_CIELAB": {"L*": 74, "a*": -2, "b*": -4, "C*": 5}, "sunlight_absorbed_by_an_opaque_piece_percent": 50, "daylight_through_a_10_nm_film_percent": 24, "width_of_hyperbolic_range_eV": 0.0, "absorption_of_a_small_sphere_in_water_um2_per_um3": {"400 to 700 nm": 11, "700 to 1350 nm": 7.1}, "mean_interband_ε2_from_800_to_2500_nm": 17}, "ground_state": {"method": "r²SCAN", "program": "dft", "energy_above_hull_meV_per_atom": 9, "magnetic_order": "ferromagnetic"}, "notes_on_the_results": {"notes": ["The free electrons' plasma energy is 4.26 eV (4.3 across c and 4.1 along c). The mean ε₁ first rises through zero at 1.11 eV, but with an ε₂ of 17 that is too damped to count as a plasmon. The lowest zero that is sharp, or has little loss, is the plasmon at 13.81 eV.", "Up to 8 eV, the mean ε₂ of the transitions between bands has a local peak of 21 at 2.6 eV. It is already over 1 at 0.3 eV, the lowest energy that is looked at, so no onset is given. A clear window, in which it stays under 1 just above the plasmon, is looked for only where the plasmon lies under 5 eV.", "At 633 nm, depending on the polarisation, it reflects 43% across c and 46% along c, a contrast of 2 points by the unrounded values.", "The absorption of a small sphere of it in water has no strong, clear peak between 0.5 and 5 eV, but rises to 48 μm² per μm³ by 5 eV. The sphere's plasmon needs ε₁ near −3.5 and a small ε₂.", "From 3.75 eV to 3.92 eV, ε₁ is negative for one polarisation and positive for another, and that is the widest of several such stretches. But to count as hyperbolic it has to be larger in size than ε₂ in both, and no such range is 0.05 eV wide. Within that stretch it comes nearest at 3.85 eV, where ε is 0.51 + 14i across c and −0.57 + 14i along c."]}, "run_times": {"this_property": ["r²SCAN single point with independent-particle optics (10 atoms, 576 k-points, 288-point k-mesh for the optics, 174 bands, k·p interpolation between the k-points, spin-polarised): 67 s on 16 vCPUs (AMD EPYC)."]}}